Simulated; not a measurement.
{"formula": "CaNbF7", "space_group": "P2_1/m", "property": "Seebeck coefficient against doping and temperature", "of": {"carriers": "electrons"}, "method": {"name": "Boltzmann equation at a constant relaxation time, on r²SCAN's bands with spin–orbit coupling", "program": "The DFT code and BoltzTraP2 26.3.1", "known_error": "In our only tests with gaps over 1 eV in r²SCAN, on three oxides and TiCoSb, whose gaps reach 2.2 eV, it fell short of all 14 measured coefficients, typically by a third."}, "notes": ["BoltzTraP2 interpolated the bands from 107 k-points that symmetry leaves distinct, and misses further points near the edges by about 1 meV.", "Each mass is that of one parabolic band with as many electrons and the same conductivity or Seebeck coefficient.", "The values without an axis are for grains of all orientations side by side. In so low a symmetry the axes are the conductivity's principal ones, which are found anew at each doping and temperature.", "While one sign of carrier conducts, the coefficient depends on how the relaxation time changes with energy, and not on its length. The second set of values has scattering in proportion to the density of states, which in doped crystals missed measurements by more, nearly always falling short, and sometimes had the wrong sign.", "Doping only moves the Fermi level in the static crystal's bands, which is crude at 10²¹ per cm³. Phonon drag and polarons are left out, and whether the crystal can be so doped or so heated isn't calculated.", "The remaining notes are on the crystal's structure and ground state.", "The gap of a halide in r²SCAN is typically 25 to 35% too narrow, by our tests."], "caution": "Some of these results are doubtful; see the notes after them.", "values": {"net_doping_per_cm3": [1e+18, 1e+19, 1e+20, 1e+21], "seebeck_coefficient_microvolt_per_K": {"300 K": [-805, -607, -408, -210], "600 K": [-856, -657, -459, -260], "900 K": [-876, -678, -479, -280]}, "seebeck_coefficient_with_scattering_by_density_of_states_microvolt_per_K": {"300 K": [-764, -566, -368, -172], "600 K": [-830, -631, -433, -234], "900 K": [-859, -660, -462, -262]}, "seebeck_coefficient_by_axis_microvolt_per_K": {"best conducting": {"300 K": [-798, -600, -401, -202], "600 K": [-842, -644, -445, -245], "900 K": [-862, -664, -465, -265]}, "second": {"300 K": [-795, -596, -398, -202], "600 K": [-862, -664, -466, -268], "900 K": [-887, -688, -490, -296]}, "third": {"300 K": [-842, -644, -446, -248], "600 K": [-881, -682, -484, -284], "900 K": [-893, -695, -496, -291]}}, "conductivity_over_relaxation_time_1e18_per_ohm_m_s": {"300 K": [0.0017, 0.017, 0.16, 1.5], "600 K": [0.00085, 0.0085, 0.085, 0.8], "900 K": [0.00055, 0.0055, 0.055, 0.52]}, "conductivity_over_relaxation_time_by_axis_1e18_per_ohm_m_s": {"best conducting": {"300 K": [0.0029, 0.029, 0.29, 2.6], "600 K": [0.0014, 0.014, 0.14, 1.3], "900 K": [0.00082, 0.0082, 0.082, 0.78]}, "second": {"300 K": [0.0012, 0.012, 0.12, 1.1], "600 K": [0.00062, 0.0062, 0.061, 0.58], "900 K": [0.00042, 0.0042, 0.041, 0.4]}, "third": {"300 K": [0.00087, 0.0087, 0.087, 0.85], "600 K": [0.00058, 0.0058, 0.058, 0.56], "900 K": [0.00041, 0.0041, 0.041, 0.4]}}, "fermi_level_above_the_conduction_band_bottom_eV": {"300 K": [-0.19, -0.13, -0.07, -0.01], "600 K": [-0.44, -0.32, -0.2, -0.08], "900 K": [-0.71, -0.53, -0.35, -0.17]}, "conductivity_mass_in_electron_masses": {"300 K": [17, 17, 17, 19], "600 K": [33, 33, 33, 35], "900 K": [51, 51, 51, 54]}, "seebeck_mass_in_electron_masses": {"300 K": [11, 11, 11, 10], "600 K": [8.3, 8.3, 8.2, 7.9], "900 K": [6.5, 6.5, 6.4, 6.2]}, "highest_power_factor_over_relaxation_time_1e10_W_per_m_K2_s": {"300 K": 6.7, "600 K": 5.4, "900 K": 4.1}, "doping_at_that_power_factor_per_cm3": {"300 K": 1e+21, "600 K": 1e+21, "900 K": 1e+21}, "seebeck_coefficient_at_that_power_factor_microvolt_per_K": {"300 K": -210, "600 K": -260, "900 K": -280}, "gap_of_these_bands_eV": 5.23}, "structure": {"cell": {"a": 4.757, "b": 7.016, "c": 6.522, "beta": 94.76}, "sites": [["Ca", "2e", 0.0265, 0.25, 0.3246], ["Nb", "2e", 0.4765, 0.25, 0.7818], ["F", "2e", 0.1747, 0.25, 0.9569], ["F", "2e", 0.5998, 0.25, 0.4988], ["F", "2e", 0.6704, 0.25, 0.0606], ["F", "4f", 0.1923, 0.0744, 0.6323], ["F", "4f", 0.3131, 0.5181, 0.2162]], "relaxed_in": "r²SCAN", "starting_structure": "a guess, made by putting other elements into another crystal's structure, and relaxing or resizing it with learned potentials"}, "ground_state": {"method": "r²SCAN", "program": "dft", "energy_above_hull_meV_per_atom": 0, "magnetic_order": "none"}, "notes_on_the_results": {"notes": ["The electrons are so heavy that they may hop rather than move in bands, which the calculation assumes.", "The bands have a gap of 5.23 eV, against a gap of 5.23 eV without spin–orbit coupling.", "Within 0.3 eV of their bottom, the conduction bands have minima at the zone-boundary point k = (0.5, 0.5, −0.5) (one valley), at the zone-boundary point k = (0.5, 0.5, −0.5) (one valley, 0.02 eV higher), at the zone-boundary point k = (0.5, 0, −0.5) (one valley, 0.11 eV higher), at the zone-boundary point k = (0.5, 0, −0.5) (one valley, 0.14 eV higher) and further off at other points. Here k is in the reciprocal axes of the conventional cell. Valleys with a barrier of under 15 meV between them count as one.", "The highest power factor is sought among the dopings of 10¹⁷ to 10²¹ per cm³ that give the coefficient the carriers' own sign, and leave the Fermi level within 0.5 eV of the gap. At 300, 600 and 900 K it is still rising at one of those limits."]}, "run_times": {"this_property": ["r²SCAN+SOC single point with band energies, 2 runs (18 atoms, 48 k-points): 27 s (bands at 63 k-points) and 34 s (bands at 84 k-points) on 16 vCPUs (Intel Xeon).", "BoltzTraP2, band interpolation and Boltzmann transport (18 atoms, 18 bands, 107 irreducible k-points): 5 s on 4 vCPUs (AMD EPYC).", "BoltzTraP2, band interpolation and search for valleys (18 atoms, 18 bands, 107 irreducible k-points): 2 s on 4 vCPUs (AMD EPYC).", "Together these used 17 vCPU-minutes."]}}